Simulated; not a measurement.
{"property": "core-level binding energies and their shifts (XPS)", "surface": "Ru(0001), with a quarter layer of O in hcp hollows (2×2)", "species": "CCTBA (dicobalt hexacarbonyl tert-butylacetylene), after a reaction on the surface. It is split into C12H9Co2O6 (bonded to the surface's O and Ru) and H (bonded to the surface's Ru). Within the adsorbate 1 C–H bond opened. Within the slab 2 Ru–O bonds opened.", "structure_from": "r²SCAN+rVV10 in our DFT code relaxed it, after a search with a learned potential. That search was for the whole adsorbate and met this product on the way, so other products may lie lower, and the barrier to it wasn't calculated. In that functional it lies at -4.83 eV from the clean slab and the free adsorbate.", "series": ["Core levels of the products of the adsorption of CCTBA on metals with adsorbed O, changing the metal, with its usual cover of O", "Core levels of the products of the adsorption of CCTBA on the metals, nitrides and oxides that meet in selective deposition, changing the surface", "Core levels of the products of the adsorption of CCTBA on Ru(0001), changing how the surface is ended"], "slab": "The slab was cut from the bulk crystal, with 4 atomic layers. The lowest 2 are held at the bulk's places. Its pattern was then repeated in a wider cell. Here its cell has 112 Ru, 13 O, 12 C, 2 Co and 10 H in all, on 1.76 nm², which makes 0.57 of the added species per nm².", "definition": "A binding energy is the energy that takes one electron out of that atom's core shell, with the other electrons relaxed and the nuclei held, as in the main line of an X-ray photoelectron spectrum (XPS). It counts from the Fermi level. For a shift from a gas, the clean face's work function is added. A shift is this line less the other, so that a positive one is a higher binding energy. Its initial-state part is the change in the depth of the shell's Kohn–Sham level without a hole, and its final-state part is the rest, which is negative where the hole is better screened. Satellites, multiplets and vibrations are left out.", "method": "Plane-wave PAW DFT in VASP 6.6.1, in r²SCAN, RPBE and PBEsol, all on that one structure, with a cutoff of 450 eV, real-space projectors, Gaussian smearing of 0.15 eV, a shifted 3×3 mesh, and the Coulomb kernel cut off across the vacuum. The PAW files are Ru, O, C, Co and H. Each energy is the difference of two self-consistent total energies, with and without the hole (ΔSCF). The hole is spherical and has no spin, and the rest of the core is frozen. The runs have no spin. The electron goes to the Fermi level. Our own classical correction, for a charge and its mirror image with the calculated dipole, takes out the repulsion of the hole's periodic images. Charges are Bader's, from critic2, and count the hole's own. They're only a rough guide to a shift, since a hole makes its atom's basin swell, and the border between two atoms of one element moves easily. So a species' gain of Bader electrons overstates what the hole draws from the slab, most of all where its atom is bonded to the surface. A bond here is a distance within about 0.4 Å of the sum of two covalent radii.", "scale": "The calculation gives only differences, so each functional is made to match one measured line of each element, which no shift depends on: Co 2p3/2 at 778.06 eV from the Fermi level in CoTe₂ (as given by Shelke et al., 2025); O 1s at 539.9 eV in H2O gas (as given by Ozaki et al., 2016); C 1s at 290.84 eV in CH4 gas (as given by Wang and Chong, 2025); Ru 3d5/2 at 280 eV from the Fermi level in ruthenium (as given by the X-Ray Data Booklet).", "known_errors": "Our lab check was on faces of metals, clean and with atoms or small molecules. r²SCAN missed 19 measured shifts of the substrate's own top atoms by 0.07 eV on average, or 20% of their mean size (RPBE by 0.06 eV and PBEsol by 0.06 eV), and by 0.1 at most, and had the right sign in 15 of the 15 of 0.2 eV or more. It missed 34 binding energies by 0.20 eV on average, or 0.05% (RPBE by 0.26 eV and PBEsol by 0.27 eV), and by 0.7 at most. In a change of those from one species or surface to another it missed by 0.29 eV, or 23% of the changes' mean size. That met our own marks. It had no case like this one, with such a species on this sort of substrate, so these values' errors may be larger. A transition metal's own line in a compound is less sure: r²SCAN missed 6 measured shifts of Ti, Cr, Fe and Co between gases by 0.45 eV on average, or 18% (HSE06 by 0.30 eV). The scale of Co is set in a metallic crystal, and carries over to other materials less well. On such scales r²SCAN's binding energies of gases were off from measurements by -0.1 to +0.1 eV for Sn, -1.2 to -0.3 eV for Ti, -1.1 to -0.3 eV for Cr, +0.3 to +0.4 eV for Fe and +0.2 to +0.9 eV for Co (at most 0.3%), and no other element was tested. A distance between such a line and another element's has that error too, and shifts between like compounds should be surer. On the molecules by which we chose the PAW files, r²SCAN's shifts differed on average from those of all-electron PySCF, whose whole core relaxes, by 0.04 eV for Co (5%; 2 molecules; 0.17 eV in the final-state part alone), 0.03 eV for O (2%; 8 molecules; 0.05 eV in the final-state part alone), 0.05 eV for C (1%; 10 molecules; 0.03 eV in the final-state part alone) and 0.34 eV for Ru (5%; 3 molecules; 0.07 eV in the final-state part alone). In tests on Al, Cu or Ru, a line moved by 0.02 eV on average and 0.07 at most with the holes twice as far apart, at the same coverage (6 holes, in PBEsol); by 0.01 eV on average and 0.02 at most with a finer k-mesh (6 holes, in PBEsol); by 0.04 eV on average and 0.14 at most with a cutoff of 600 eV and exact projectors (6 holes, in r²SCAN). At the top of a tall species the holes' distance moved one by 0.11 eV. No thicker slab of a metal was tested. No shift of a surface species from a free molecule was checked against measurements, and such a one also has the error of the face's vacuum level. The lines are for this coverage, and include the field of the species in the other cells. In three PBEsol tests outside metals, a quarter of the coverage moved a line by 0.14 to 0.37 eV, or 14 to 27% of the species' change to the vacuum level. A line also depends on its structure: bonds 0.02 Å shorter moved one molecule's Hf 4f by 0.22 eV.", "not_calculated": "The lines of 9 further sorts of atom in or beside the species.", "substrate": {"about": "Its own lines are of a hole in a supercell of 96 atoms of the bulk crystal, at the slab's calculated lattice. The scales' crystals have lattices of their own, so even a pure metal's line can differ a little from the one that sets its scale.", "binding_energy_eV": {"Ru 3d5/2": {"r²SCAN": 279.99, "RPBE": 280.0, "PBEsol": 279.99}}, "clean_face's_work_function_eV": {"r²SCAN": 5.21, "RPBE": 5.02, "PBEsol": 5.3}, "work_function_with_the_species_in_r²SCAN_eV": 5.28}, "lines": [{"line": "Co 2p3/2", "atom": "Co1", "which_is": "Co in C12H9Co2O6, bonded to 5 C, and to 2 Ru of the surface", "atoms_like_it_with_itself": 1, "bond_lengths_ang": {"C": [1.75, 1.83, 1.89, 2.0, 2.1], "surface Ru": [2.58, 2.66]}, "height_over_the_clean_face's_outermost_heavy_atom_ang": 1.1, "binding_energy_eV": {"r²SCAN": 779.29, "RPBE": 779.34, "PBEsol": 779.34}, "shifts": [{"from": "free CCTBA's Co bonded to 5 C and Co", "eV": {"r²SCAN": -2.37, "RPBE": -2.38, "PBEsol": -2.21}, "initial-state_part_in_r²SCAN_eV": -0.11, "final-state_part_in_r²SCAN_eV": -2.26}], "in_r²SCAN": {"bader_charge_without_and_with_the_hole_e": [0.58, 0.42], "species'_gain_of_bader_electrons_with_the_hole": 0.95, "correction_for_the_hole's_images_already_included_eV": 0.0}}, {"line": "O 1s", "atom": "O2", "which_is": "O in C12H9Co2O6, bonded to C, and to Ru of the surface", "atoms_like_it_with_itself": 1, "bond_lengths_ang": {"C": [1.28], "surface Ru": [2.11]}, "height_over_the_clean_face's_outermost_heavy_atom_ang": 0.9, "binding_energy_eV": {"r²SCAN": 530.52, "RPBE": 530.55, "PBEsol": 530.72}, "shifts": [{"from": "free CCTBA's O bonded to C", "eV": {"r²SCAN": -3.78, "RPBE": -3.74, "PBEsol": -3.52}, "initial-state_part_in_r²SCAN_eV": -1.28, "final-state_part_in_r²SCAN_eV": -2.5}], "in_r²SCAN": {"bader_charge_without_and_with_the_hole_e": [-1.13, -0.73], "species'_gain_of_bader_electrons_with_the_hole": 0.74, "correction_for_the_hole's_images_already_included_eV": 0.0}}, {"line": "O 1s", "atom": "O3", "which_is": "O in C12H9Co2O6, bonded to C, and to Ru of the surface", "atoms_like_it_with_itself": 2, "bond_lengths_ang": {"C": [1.24], "surface Ru": [2.19]}, "height_over_the_clean_face's_outermost_heavy_atom_ang": 0.9, "binding_energy_eV": {"r²SCAN": 530.86, "RPBE": 530.88, "PBEsol": 531.02}, "shifts": [{"from": "free CCTBA's O bonded to C", "eV": {"r²SCAN": -3.45, "RPBE": -3.41, "PBEsol": -3.22}, "initial-state_part_in_r²SCAN_eV": -0.5, "final-state_part_in_r²SCAN_eV": -2.95}], "in_r²SCAN": {"bader_charge_without_and_with_the_hole_e": [-1.11, -0.74], "species'_gain_of_bader_electrons_with_the_hole": 0.86, "range_of_the_like_atoms'_initial-state_shifts_from_this_one_eV": [0.0, 0.1], "correction_for_the_hole's_images_already_included_eV": 0.0}}, {"line": "C 1s", "atom": "C4", "which_is": "C in C12H9Co2O6, bonded to O and Co, and to 3 Ru of the surface", "atoms_like_it_with_itself": 2, "bond_lengths_ang": {"O": [1.24], "Co": [1.89], "surface Ru": [2.1, 2.16, 2.27]}, "height_over_the_clean_face's_outermost_heavy_atom_ang": 0.4, "binding_energy_eV": {"r²SCAN": 285.31, "RPBE": 285.31, "PBEsol": 285.52}, "shifts": [{"from": "free CCTBA's C bonded to O and Co (the mean of 6 such atoms, at 293.23 eV in r²SCAN, which lie from 293.15 to 293.38)", "eV": {"r²SCAN": -2.71, "RPBE": -2.56, "PBEsol": -2.42}, "initial-state_part_in_r²SCAN_eV": 0.38, "final-state_part_in_r²SCAN_eV": -3.09}], "in_r²SCAN": {"bader_charge_without_and_with_the_hole_e": [0.52, -0.2], "species'_gain_of_bader_electrons_with_the_hole": 1.1, "range_of_the_like_atoms'_initial-state_shifts_from_this_one_eV": [0.0, 0.1], "correction_for_the_hole's_images_already_included_eV": 0.0}}, {"line": "Co 2p3/2", "atom": "Co5", "which_is": "Co in C12H9Co2O6, bonded to 5 C", "atoms_like_it_with_itself": 1, "bond_lengths_ang": {"C": [1.73, 1.84, 1.95, 2.09, 2.14]}, "height_over_the_clean_face's_outermost_heavy_atom_ang": 1.3, "binding_energy_eV": {"r²SCAN": 779.17, "RPBE": 779.17, "PBEsol": 779.17}, "shifts": [{"from": "free CCTBA's Co bonded to 5 C and Co", "eV": {"r²SCAN": -2.49, "RPBE": -2.55, "PBEsol": -2.39}, "initial-state_part_in_r²SCAN_eV": -0.41, "final-state_part_in_r²SCAN_eV": -2.08}], "in_r²SCAN": {"bader_charge_without_and_with_the_hole_e": [0.59, 0.44], "species'_gain_of_bader_electrons_with_the_hole": 0.92, "correction_for_the_hole's_images_already_included_eV": 0.0}}, {"line": "C 1s", "atom": "C6", "which_is": "C in C12H9Co2O6, bonded to C and 2 Co, and to 2 Ru of the surface", "atoms_like_it_with_itself": 1, "bond_lengths_ang": {"C": [1.35], "Co": [2.1, 2.14], "surface Ru": [1.99, 2.18]}, "height_over_the_clean_face's_outermost_heavy_atom_ang": 0.5, "binding_energy_eV": {"r²SCAN": 283.92, "RPBE": 283.99, "PBEsol": 284.19}, "shifts": [{"from": "free CCTBA's C bonded to H, C and 2 Co", "eV": {"r²SCAN": -1.06, "RPBE": -1.08, "PBEsol": -0.88}, "initial-state_part_in_r²SCAN_eV": 1.22, "final-state_part_in_r²SCAN_eV": -2.28}], "in_r²SCAN": {"bader_charge_without_and_with_the_hole_e": [-0.58, -1.2], "species'_gain_of_bader_electrons_with_the_hole": 1.04, "correction_for_the_hole's_images_already_included_eV": 0.0}}, {"line": "C 1s", "atom": "C7", "which_is": "C in C12H9Co2O6, bonded to O and Co, and to Ru of the surface", "atoms_like_it_with_itself": 1, "bond_lengths_ang": {"O": [1.18], "Co": [1.84], "surface Ru": [2.04]}, "height_over_the_clean_face's_outermost_heavy_atom_ang": 0.8, "binding_energy_eV": {"r²SCAN": 285.55, "RPBE": 285.48, "PBEsol": 285.68}, "shifts": [{"from": "free CCTBA's C bonded to O and Co (the mean of 6 such atoms, at 293.23 eV in r²SCAN, which lie from 293.15 to 293.38)", "eV": {"r²SCAN": -2.47, "RPBE": -2.4, "PBEsol": -2.26}, "initial-state_part_in_r²SCAN_eV": 0.24, "final-state_part_in_r²SCAN_eV": -2.71}], "in_r²SCAN": {"bader_charge_without_and_with_the_hole_e": [0.81, 0.12], "species'_gain_of_bader_electrons_with_the_hole": 1.0, "correction_for_the_hole's_images_already_included_eV": 0.0}}, {"line": "C 1s", "atom": "C8", "which_is": "C in C12H9Co2O6, bonded to O and Co, and to O and Ru of the surface", "atoms_like_it_with_itself": 1, "bond_lengths_ang": {"O": [1.28], "Co": [1.95], "surface O": [1.29], "surface Ru": [2.45]}, "height_over_the_clean_face's_outermost_heavy_atom_ang": 0.9, "binding_energy_eV": {"r²SCAN": 286.41, "RPBE": 286.34, "PBEsol": 286.53}, "shifts": [{"from": "free CCTBA's C bonded to O and Co (the mean of 6 such atoms, at 293.23 eV in r²SCAN, which lie from 293.15 to 293.38)", "eV": {"r²SCAN": -1.6, "RPBE": -1.53, "PBEsol": -1.41}, "initial-state_part_in_r²SCAN_eV": 1.05, "final-state_part_in_r²SCAN_eV": -2.65}], "in_r²SCAN": {"bader_charge_without_and_with_the_hole_e": [1.38, 0.35], "species'_gain_of_bader_electrons_with_the_hole": 1.4, "correction_for_the_hole's_images_already_included_eV": 0.0}}, {"line": "O 1s", "atom": "O9", "which_is": "O in C12H9Co2O6, bonded to C", "atoms_like_it_with_itself": 1, "bond_lengths_ang": {"C": [1.18]}, "height_over_the_clean_face's_outermost_heavy_atom_ang": 1.4, "binding_energy_eV": {"r²SCAN": 531.1, "RPBE": 531.05, "PBEsol": 531.16}, "shifts": [{"from": "free CCTBA's O bonded to C", "eV": {"r²SCAN": -3.21, "RPBE": -3.24, "PBEsol": -3.08}, "initial-state_part_in_r²SCAN_eV": -0.52, "final-state_part_in_r²SCAN_eV": -2.69}], "in_r²SCAN": {"bader_charge_without_and_with_the_hole_e": [-1.14, -0.75], "species'_gain_of_bader_electrons_with_the_hole": 0.84, "correction_for_the_hole's_images_already_included_eV": 0.0}}, {"line": "O 1s", "atom": "O10", "which_is": "O in C12H9Co2O6, bonded to C", "atoms_like_it_with_itself": 2, "bond_lengths_ang": {"C": [1.14]}, "height_over_the_clean_face's_outermost_heavy_atom_ang": 4.0, "binding_energy_eV": {"r²SCAN": 532.54, "RPBE": 532.47, "PBEsol": 532.54}, "shifts": [{"from": "free CCTBA's O bonded to C", "eV": {"r²SCAN": -1.77, "RPBE": -1.82, "PBEsol": -1.7}, "initial-state_part_in_r²SCAN_eV": 0.25, "final-state_part_in_r²SCAN_eV": -2.02}], "in_r²SCAN": {"bader_charge_without_and_with_the_hole_e": [-1.14, -0.71], "species'_gain_of_bader_electrons_with_the_hole": 0.86, "correction_for_the_hole's_images_already_included_eV": -0.02}}, {"line": "Ru 3d5/2", "atom": "Ru11", "which_is": "surface Ru bonded to 9 Ru, and to 2 C and Co of the species", "atoms_like_it_with_itself": 1, "bond_lengths_ang": {"Ru": "2.65 to 2.74", "species C": [2.18, 2.19], "species Co": [2.58]}, "height_over_the_clean_face's_outermost_heavy_atom_ang": -1.0, "binding_energy_eV": {"r²SCAN": 279.98, "RPBE": 280.0, "PBEsol": 279.99}, "shifts": [{"from": "the substrate's own line", "eV": {"r²SCAN": -0.01, "RPBE": 0.0, "PBEsol": 0.0}, "initial-state_part_in_r²SCAN_eV": 0.0, "final-state_part_in_r²SCAN_eV": -0.01}], "in_r²SCAN": {"bader_charge_without_and_with_the_hole_e": [0.11, -0.19], "correction_for_the_hole's_images_already_included_eV": 0.0}}, {"line": "O 1s", "atom": "O12", "which_is": "surface O bonded to Ru, and to C of the species", "atoms_like_it_with_itself": 1, "bond_lengths_ang": {"Ru": [2.13], "species C": [1.29]}, "height_over_the_clean_face's_outermost_heavy_atom_ang": 0.8, "binding_energy_eV": {"r²SCAN": 530.6, "RPBE": 530.63, "PBEsol": 530.8}, "in_r²SCAN": {"bader_charge_without_and_with_the_hole_e": [-1.11, -0.73], "correction_for_the_hole's_images_already_included_eV": 0.0}}, {"line": "Ru 3d5/2", "atom": "Ru13", "which_is": "surface Ru bonded to H, O and 9 Ru", "atoms_like_it_with_itself": 2, "bond_lengths_ang": {"H": [1.86], "O": [2.01], "Ru": "2.55 to 2.83"}, "height_over_the_clean_face's_outermost_heavy_atom_ang": -1.1, "binding_energy_eV": {"r²SCAN": 280.05, "RPBE": 280.03, "PBEsol": 280.03}, "shifts": [{"from": "the substrate's own line", "eV": {"r²SCAN": 0.06, "RPBE": 0.04, "PBEsol": 0.03}, "initial-state_part_in_r²SCAN_eV": 0.13, "final-state_part_in_r²SCAN_eV": -0.07}], "in_r²SCAN": {"bader_charge_without_and_with_the_hole_e": [0.26, -0.06], "range_of_the_like_atoms'_initial-state_shifts_from_this_one_eV": [0.0, 0.08], "correction_for_the_hole's_images_already_included_eV": 0.0}}, {"line": "Ru 3d5/2", "atom": "Ru14", "which_is": "surface Ru bonded to O and 9 Ru, and to 2 C and Co of the species", "atoms_like_it_with_itself": 1, "bond_lengths_ang": {"O": [2.04], "Ru": "2.68 to 2.83", "species C": [2.16, 2.22], "species Co": [2.66]}, "height_over_the_clean_face's_outermost_heavy_atom_ang": -1.0, "binding_energy_eV": {"r²SCAN": 280.13, "RPBE": 280.13, "PBEsol": 280.13}, "shifts": [{"from": "the substrate's own line", "eV": {"r²SCAN": 0.13, "RPBE": 0.14, "PBEsol": 0.14}, "initial-state_part_in_r²SCAN_eV": 0.16, "final-state_part_in_r²SCAN_eV": -0.03}], "in_r²SCAN": {"bader_charge_without_and_with_the_hole_e": [0.37, 0.04], "correction_for_the_hole's_images_already_included_eV": 0.0}}], "agreement_of_the_functionals": {"shifts_whose_sign_they_agree_on": 11, "shifts_whose_sign_they_disagree_on": 0, "other_shifts_within_0.1_eV_of_zero_in_one_or_more": 2, "their_mean_span": "0.16 eV, or 8% of the shifts' mean size"}, "clean_face's_top_atoms'_binding_energies_in_r²SCAN_eV": ["O bonded to 3 Ru, 0.0 Å deep: 530.12", "Ru bonded to O and 9 Ru, 1.1 Å deep: 280.10", "Ru bonded to 9 Ru, 1.2 Å deep: 279.49", "Ru bonded to 12 Ru, 3.2 Å deep: 280.20"], "structure": {"about": "In Å, with z along the outward normal. The atoms with lines are numbered, and the rest of the species and the slab's nearest atoms follow.", "cell_ang": [[14.271, 0.0, 0.0], [-7.136, 12.359, 0.0], [0.0, 0.0, 23.0]], "atoms": ["Co1 0.00 0.00 0.00", "O2 1.67 -5.49 -0.24", "O3 -0.88 2.75 -0.18", "C4 -0.50 1.69 -0.69", "Co5 1.59 -2.63 0.13", "C6 1.89 -0.66 -0.64", "C7 3.27 -3.23 -0.31", "C8 0.95 -4.44 -0.20", "O9 4.22 -3.64 0.27", "O10 1.59 -3.58 2.84", "Ru11 0.47 -1.33 -2.16", "O12 -0.33 -4.48 -0.30", "Ru13 5.56 0.55 -2.24", "Ru14 -1.56 0.45 -2.11", "C 2.83 1.43 1.58", "C 2.58 -0.06 1.85", "C 3.93 -0.78 1.90", "C 1.87 -0.18 3.20", "C 1.76 -0.63 0.70", "C -0.81 0.24 1.53", "O -1.43 0.37 2.48", "C -1.17 -1.23 -0.71", "O -1.98 -2.02 -0.21", "C 1.57 -3.14 1.79", "H 3.34 1.86 2.45", "H 1.89 1.97 1.43", "H 3.45 1.58 0.71", "H 4.43 -0.76 0.93", "H 4.57 -0.28 2.62", "H 3.83 -1.82 2.20", "H 1.04 0.51 3.27", "H 1.51 -1.19 3.40", "H 2.58 0.08 3.99", "H 3.97 0.63 -1.27", "Ru 2.96 -0.43 -2.31", "O 6.12 -1.01 -1.11", "Ru 2.61 -3.04 -2.23", "O -3.29 0.81 -1.08", "Ru 0.95 1.37 -2.17", "Ru 1.96 -5.68 -2.32", "Ru -0.12 -3.98 -2.35", "Ru -2.12 -2.21 -2.36", "Ru -1.08 3.14 -2.33", "O 2.07 2.70 -1.10", "Ru 6.01 3.06 -2.27", "Ru 6.55 1.66 -4.36", "Ru 3.61 2.27 -2.26", "Ru 4.05 0.79 -4.38", "Ru 8.09 1.36 -2.36", "Ru 0.96 -2.76 -4.39", "Ru 6.06 -1.00 -4.41", "Ru 1.46 -0.11 -4.38", "Ru -1.06 -0.97 -4.38", "Ru -0.55 1.62 -4.35", "Ru -3.10 0.77 -4.40", "Ru 4.55 -4.76 -2.27", "Ru 5.04 -2.20 -2.31"]}, "run_times": ["the ground state of a slab in VASP, in PBEsol and then RPBE and then r²SCAN (149 atoms): 5,321 s on 32 vCPUs (Intel Xeon).", "a core hole of a slab in VASP, in PBEsol and then RPBE and then r²SCAN, 14 runs (149 atoms): 3,997 to 16,166 s each on 32 vCPUs (AMD EPYC, Intel Xeon)."]}